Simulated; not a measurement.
{"formula": "Y2ZrInC", "space_group": "P4/mmm", "property": "optical response and colour of a metal", "method": {"name": "r²SCAN", "program": "dft", "known_error": "In our tests on 21 metals, its reflectance near 633 nm missed the measured one by 4 percentage points in the median, but by 19 to 28 in copper, TiN and AuAl₂, and in an earlier test by 38 in VN."}, "notes": ["The spectrum is that of independent particles, without local fields or spin–orbit coupling. The free electrons' damping isn't calculated, but taken as 0.1 eV. The transitions between bands are smeared by 0.1 eV, and their lifetimes, which would smooth peaks and dips, are left out.", "A reflectance is a flat surface's at normal incidence, and the colour is that of its mirror reflection in daylight. They and ε are means over polarisations. The film is free-standing and has that mean ε, and the sunlight is AM1.5G. The sphere is far smaller than the wavelength, and a value for a range is a mean over photon energy.", "The lowest plasmon is taken as the first energy at which ε₁ rises through zero with an ε₂ under 2, or under 5 if that zero is sharp. The strongest peak of energy loss can lie far higher."], "structure": {"cell": {"a": 4.88, "c": 4.621}, "sites": [["Y", "2e", 0, 0.5, 0.5], ["Zr", "1a", 0, 0, 0], ["In", "1c", 0.5, 0.5, 0], ["C", "1b", 0, 0, 0.5]], "relaxed_in": "r²SCAN", "starting_structure": "a calculated one from the Alexandria database"}, "values": {"unscreened_plasma_energy_of_free_electrons_eV": 3.0, "least_unscreened_plasma_energy_over_polarisations_eV": 2.89, "polarisation_of_plasmon_and_onset": "along c", "lowest_plasmon_eV": 0.67, "interband_onset_eV": 0.68, "width_of_clear_window_above_plasmon_eV": 0.01, "reflectance_percent": {"450 nm": 52, "550 nm": 53, "633 nm": 51, "650 nm": 51}, "permittivity_at_633_nm": {"ε1": 13, "ε2": 23}, "interband_ε2": {"0.5 eV": 0.2, "0.75 eV": 1.0, "1 eV": 3.9, "1.25 eV": 11, "1.5 eV": 17, "2 eV": 23, "3 eV": 14, "5 eV": 7.0}, "colour_CIELAB": {"L*": 78, "a*": -2, "b*": 0, "C*": 2}, "sunlight_absorbed_by_an_opaque_piece_percent": 52, "daylight_through_a_10_nm_film_percent": 18, "width_of_hyperbolic_range_eV": 0.0, "absorption_of_a_small_sphere_in_water_um2_per_um3": {"400 to 700 nm": 12, "700 to 1350 nm": 2.6}, "mean_interband_ε2_from_800_to_2500_nm": 6.5}, "ground_state": {"method": "r²SCAN", "program": "dft", "energy_above_hull_meV_per_atom": 87, "magnetic_order": "none"}, "notes_on_the_results": {"notes": ["The free electrons' plasma energy is 3.00 eV (2.9 across c and 3.2 along c). The plasmon is given for light polarised along c, where the crystal conducts best. With the transitions between bands, the lowest plasmon lies at 0.67 eV, where that polarisation's ε₁ rises through zero and ε₂, with the free electrons' part, is 4.3. With such a loss a zero counts only if its width is under a fifth of its energy, and this one's width is 0.10 eV, which depends on the assumed damping. By axis, the lowest plasmons are: 0.63 eV across c and 0.67 eV along c.", "Up to 8 eV, the mean ε₂ of the transitions between bands has a local peak of 25 at 2.2 eV. For light polarised along c, the ε₂ of the transitions between bands first reaches 1 at 0.68 eV. It stays under 1 from the plasmon up to 0.68 eV, which is a clear window of 0.01 eV, less than the transitions are smeared by.", "Between 0.5 and 5 eV, a small sphere of it in water absorbs with its most prominent peak at 0.60 eV, where its cross-section for each volume is 13 μm² per μm³ and ε is −2.3 + 3.9i for the polarisation that absorbs most. By 5 eV that cross-section has risen further, to 75. The sphere's plasmon needs ε₁ near −3.5 and a small ε₂.", "From 3.68 eV to 4.84 eV, ε₁ is negative for one polarisation and positive for another, and that is the widest of several such stretches. But to count as hyperbolic it has to be larger in size than ε₂ in both, and no such range is 0.05 eV wide. Within that stretch it comes nearest at 4.36 eV, where ε is −3.3 + 7.5i across c and 2.9 + 8.2i along c."]}, "run_times": {"this_property": ["r²SCAN single point with independent-particle optics (5 atoms, 588 k-points, 294-point k-mesh for the optics, 74 bands, k·p interpolation between the k-points): 28 s on 4 vCPUs (Intel Xeon)."]}}